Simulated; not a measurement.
{"formula": "MgPt2Au", "space_group": "P4/mmm", "property": "orbital make-up of the electronic states", "method": {"name": "r²SCAN, with Löwdin's projections of the states", "program": "our DFT code", "known_error": "In our tests on 61 crystals, our DFT code and VASP agreed within 0.05 eV on a centre and 1 point on a share nine times in ten, but another choice of orbitals often changes a share by 10 to 60% of itself, and typically moves a centre by 0.1 eV, or by 0.3 for an early metal's d and 0.7 for a metal's p."}, "notes": ["Our DFT code projects the states on free atoms' orbitals, made orthogonal by Löwdin's method, and our own script averages over energy, so counts and shares are approximate.", "A shell's centre is the mean energy of the middle 80% of its filled states, over all its element's atoms, and its marks are the means around their 10% and 90% points. Its count includes its share of the bonds, so a formally empty shell has one too.", "Energies are from the Fermi level, and states are counted down to −12 eV. A shell may have gaps between its marks, so its centre is a mean and needn't be a level. Weight in a distant band can pull a mark far out, and the centre too.", "Densities of states are of both spins, and are converged to about 5%, except beside narrow peaks and in dips. Those at the Fermi level are averaged over about 0.1 eV, so beside a steep edge they take in its tail.", "The rest of the states lies in shells that aren't named, such as most elements' outer s, or in no orbital, as between the atoms. Most metals' empty p shells aren't projected on, so their neighbours' counts and shares take in part of that weight.", "These states are calculated without spin–orbit coupling, which would split Au 5d and Pt 5d."], "values": {"filled_shells": {"Pt 5d": {"electrons_per_atom": 9.2, "centre_eV": -2.72, "lower_mark_eV": -5.4, "upper_mark_eV": -0.8}, "Au 5d": {"electrons_per_atom": 9.7, "centre_eV": -4.56, "lower_mark_eV": -5.9, "upper_mark_eV": -1.8}}, "states_at_the_fermi_level_per_eV_per_atom": 0.58, "mean_states_per_eV_per_atom_in_ranges_from_the_fermi_level": {"−1.5 to 0 eV": 0.99, "−0.3 to 0 eV": 0.96, "0 to 0.3 eV": 0.36, "0 to 1.5 eV": 0.21}, "shares_at_the_fermi_level_percent": {"Pt 5d": 58, "Au 5d": 12, "the rest": 30}, "states_at_the_fermi_level_per_eV_per_atom_of_its_element": {"Pt 5d": 0.68, "Au 5d": 0.28}}, "structure": {"cell": {"a": 3.985, "c": 3.979}, "sites": [["Mg", "1a", 0, 0, 0], ["Pt", "2e", 0, 0.5, 0.5], ["Au", "1c", 0.5, 0.5, 0]], "relaxed_in": "r²SCAN", "starting_structure": "a calculated one from the Alexandria database"}, "ground_state": {"method": "r²SCAN", "program": "our DFT code", "energy_above_hull_meV_per_atom": 24, "magnetic_order": "none"}, "notes_on_the_results": {"notes": ["Within 1.5 eV of the Fermi level the density of states, per eV and atom and averaged over about 0.1 eV, is highest (1.60) at the lower end of that range. Within 1.5 eV of the Fermi level it is lowest (0.13) at +1.10 eV."]}, "run_times": {"this_property": ["Our DFT code, r²SCAN single point with density of states (4 atoms, 9×9×9 k-mesh, 17×17×17 k-mesh for the density of states): 23 s on 4 vCPUs (AMD EPYC)."]}}